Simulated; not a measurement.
{"step": "Hf(CH3)2(Cp)* → Hf(CH3)(Cp)* + CH3*", "abbreviations": {"Cp": "cyclopentadienyl, C5H5"}, "face": "HfSi(210)", "about": "Part of a network of reactions for the thermal atomic layer deposition of HfSi on itself. The slab was cut from the crystal at rev-vdW-DF2's lattice (a = 6.878, b = 3.778, c = 5.234 Å), and is 6.0 Å thick, with its lowest 42% of atoms held and Si outermost. In rev-vdW-DF2 it had the lowest surface energy of 39 endings of 9 low-index faces that aren't polar, each in its smallest cell, at chemical potentials midway between those of the film's equilibria with its two neighbouring solids. In rev-vdW-DF2's tests of this slab with Cl, CO and an adatom, a finer k-mesh than the energies' moved an energy of adsorption by up to 0.004 eV (0.2%), a wider cell (where the site was the same) by 0.009 eV (0.5%), and more held layers by 0.07 eV (4.1%), where the percentages are of those energies' mean size.", "method": "Plane-wave PAW DFT in our DFT code. rev-vdW-DF2 made the structures and vibrations, from starts that learned potentials proposed, and r²SCAN+rVV10, optB88-vdW and RPBE are single points on those structures. optB88-vdW is close kin to rev-vdW-DF2, so their agreement shows little, and RPBE has no dispersion, so it binds large fragments too weakly. A star marks what is adsorbed. Each fragment is alone in its cell on a clean face, where a film that grows is crowded and rough. Energies are electronic, with no zero-point energy unless they say so. The slab is Hf24Si24, with its lowest 20 atoms held, in a cell of 1.07 nm² by 25 Å, with a dipole correction. Its k-mesh is 2×2 shifted for structures and 3×3 for energies, which are extrapolated from a Gaussian smearing of 0.2 eV. Each energy had a search for lower electronic states. rev-vdW-DF2's also tested for a magnet, and the other methods have spin only where it found one. Wavenumbers are with the slab held still, so by the reduced mass the stretch of a bond to one of its atoms is too low, by up to about half where that atom is much the lighter. Reactants and products are each at their lowest found, and apart, from runs that aren't among those timed here. Atoms count as bonded within 1.22 times the sum of their covalent radii plus 0.1 Å, and hollows of different stacking aren't told apart.", "search": "The learned potential PET-MAD began 18 scans and 40 guesses with the bonds half made, and refined the lowest, which it also tried at 24 other places. Another learned potential climbed from 32 copies of the lowest tops. DFT tried 2 of the lowest paths, and a lower one may exist. Moves between sites and conformers are taken to be faster than the step. One calculator jumped between all these structures, which is the likely cause of any warning on its trajectory's energy.", "known_errors": ["Against 15 barriers of small molecules on Ru, Rh, Ir and NiAl, derived from measurements (three are those of functionals that match molecular beams, one of them RPBE), the mean absolute error was 0.41 eV (46% of the mean size) in rev-vdW-DF2, 0.50 (55%) in r²SCAN+rVV10, 0.35 (39%) in optB88-vdW and 0.16 (18%) in RPBE. On average rev-vdW-DF2 put the 7 from the gas 0.56 eV (77%) too low, the 5 splittings on the surface 0.29 eV (31%) too low and the 3 recombinations 0.28 eV (22%) too high. In rev-vdW-DF2, 29 differences between them of over 0.2 eV (0.87 on average) were 58% off, and 86% had the right sign. So rev-vdW-DF2 missed our pass mark (0.2 eV and 25%, with differences under 50% off and 85% right in sign). RPBE met it. Trends between faces are barely tested. No measured case had a halogen, a precursor or a large ligand, or was on Mo or a silicide.", "In all 26 whole reactions that were checked against tabulated enthalpies (of metal halides, carbonyls and RuO₄), all four methods put the way from the gaseous precursor to the film too far uphill, by a mean 1.6 to 1.9 eV a molecule (47% to 57% of the mean size). Their spread doesn't show this error, and how it's shared among the steps is unknown.", "A random 162 steps were searched again on PET-MAD alone, about three times as hard and from another seed. In rev-vdW-DF2 its top was over 0.1 eV lower (about 14% of a typical barrier) in 24, and that much higher in 11. Only 10 of the lower ones were converged saddles that lead to the products, and those were at most 0.5 eV lower.", "As a test of the program alone, VASP made r²SCAN+rVV10 single points on the same structures for 1099 steps of smaller fragments without spin. Its barriers differed from our DFT code's by a mean 0.004 eV (0.6% of their mean size), and by at most 0.03."], "outcome": "The top is a saddle that was converged on DFT's forces, with a negative curvature along its mode. DFT relaxations from its two sides gave the structures before and after it. Those could stop at 0.05 eV/Å, so either may be a shelf and no true minimum.", "top_above_the_reactants_eV": {"rev-vdW-DF2": 0.78, "r²SCAN+rVV10": 0.89, "optB88-vdW": 0.81, "RPBE": 0.86, "range": "0.11 eV, 13% of their mean size (0.11 eV without RPBE)"}, "reaction_energy_eV": {"rev-vdW-DF2": 0.35, "r²SCAN+rVV10": 0.39, "optB88-vdW": 0.43, "RPBE": 0.38, "range": "0.08 eV, 21% of their mean size (0.08 eV without RPBE)", "signs": "agree"}, "rates": {"about": "By transition-state theory, at kT/h over the highest in free energy of the top and the two sides, with no tunnelling, diffusion or count of equivalent paths. Where two fragments meet, a constant is per site, and is to be multiplied by both coverages. The adsorbate's atoms vibrate harmonically on a rigid slab, with imaginary modes and those under 50 cm⁻¹ raised to that, which understates the entropy of what is loosely bound.", "°C": [200, 300, 400], "forward": {"rev-vdW-DF2_zero_point_change_to_the_top_eV": -0.06, "rev-vdW-DF2_prefactor_over_the_top_at_300_°C_per_s": "3.9e+12", "log10_rate_constant_per_s": {"rev-vdW-DF2": [4.8, 6.2, 7.2], "r²SCAN+rVV10": [3.7, 5.3, 6.4], "optB88-vdW": [4.5, 6.0, 7.0], "RPBE": [4.1, 5.6, 6.7], "range": [1.1, 0.9, 0.8], "range_without_RPBE": [1.1, 0.9, 0.8]}}, "backward": {"rev-vdW-DF2_zero_point_change_to_the_top_eV": -0.05, "rev-vdW-DF2_prefactor_over_the_top_at_300_°C_per_s": "3.8e+12", "log10_rate_constant_per_s": {"rev-vdW-DF2": [8.4, 9.2, 9.7], "r²SCAN+rVV10": [7.8, 8.7, 9.3], "optB88-vdW": [9.0, 9.7, 10.2], "RPBE": [8.0, 8.8, 9.4], "range": [1.2, 1.0, 0.9], "range_without_RPBE": [1.2, 1.0, 0.9]}}}, "in_rev-vdW-DF2": {"apart": {"Hf(CH3)2(Cp)*": "Hf to 3 Hf and 2 Si; C to 1 Hf (×2); H to 1 Hf (×2)", "Hf(CH3)(Cp)*": "Hf to 3 Hf and 2 Si; C to 1 Hf (×2); H to 1 Hf", "CH3*": "C to 2 Hf and 1 Si; H to 1 Hf (×2)"}, "along_the_path": {"before": {"eV_against_the_top_on_the_structures_mesh": -0.76, "parting_Hf1–C6_Å": 2.29, "bonded": "Hf to 3 Hf and 2 Si; C to 1 Hf (×2); H to 1 Hf (×2)"}, "top": {"eV_against_the_top_on_the_structures_mesh": 0.0, "parting_Hf1–C6_Å": 3.33, "bonded": "Hf to 4 Hf and 2 Si; C to 1 Hf (×2); H to 1 Hf; C to 2 Hf"}, "after": {"eV_against_the_top_on_the_structures_mesh": -0.23, "parting_Hf1–C6_Å": 4.06, "bonded": "Hf to 3 Hf and 2 Si; C to 1 Hf; H to 1 Hf; C to 2 Hf"}}, "at_the_top": {"bonds_to_the_slab_Å": {"Hf1–Si(s)": [2.59, 2.74], "Hf1–Hf(s)": [3.25, 3.27, 3.59, 3.63], "C2–Hf(s)": [2.49], "H3–Hf(s)": [2.2], "C6–Hf(s)": [2.42, 2.82], "C16–Hf(s)": [2.83]}, "own_bonds_Å": {"Hf1–C2": 2.37, "Hf1–C10": 2.52, "Hf1–C12": 2.51, "C10–C12": 1.43, "Hf1–C14": 2.5, "C12–C14": 1.42, "Hf1–C16": 2.45, "C14–C16": 1.43, "Hf1–C18": 2.48, "C10–C18": 1.41, "C16–C18": 1.44}, "bader_charge_e": -0.31, "bader_charges_e": {"Hf1": 1.56, "C2": -0.59, "C6": -0.44, "C10": -0.13, "C12": -0.16, "C14": -0.14, "C16": -0.26, "C18": -0.16}, "work_function_eV": {"clean": 4.4, "with_it": 3.64}, "d_band_centre_of_the_bonded_atoms_when_clean_eV": 1.41, "largest_move_of_a_slab_atom_Å": 0.33, "wavenumbers_cm-1": "82i 57 78 84 98 112 132 146 192 248 272 279 289 298 313 337 365 512 532 572 588 594 624 771 784 811 825 829 881 931 949 999 1035 1050 1103 1203 1224 1244 1279 1311 1330 1348 1354 1403 1405 1411 2656 2684 2692 2853 2886 2922 2983 3125 3135 3145 3151", "structure_Å": "Hf1 0.00 0.00 1.55; C2 -0.74 2.16 2.16; H3 -1.13 3.15 1.79; H4 0.06 2.47 2.86; H5 -1.60 1.82 2.77; C6 -3.23 -0.83 1.42; H7 -2.36 -0.55 2.08; H8 -3.37 -1.90 1.74; H9 -4.11 -0.30 1.84; C10 1.06 0.14 3.83; H11 1.05 1.08 4.38; C12 0.07 -0.88 3.90; H13 -0.83 -0.86 4.52; C14 0.47 -1.94 3.05; H15 -0.06 -2.88 2.90; C16 1.69 -1.56 2.41; H17 2.38 -2.25 1.89; C18 2.06 -0.27 2.92; H19 2.96 0.28 2.65; Si(s) -0.05 0.12 -1.03; Hf(s) -2.74 0.08 -0.77; Hf(s) 2.37 1.35 -0.84; Hf(s) -0.59 2.62 -0.28; Hf(s) 1.80 -1.90 -0.40; Si(s) -0.87 -2.06 -0.04; Hf(s) -3.38 -3.01 -0.36"}}, "run_times": ["a search for a fragment's poses with the learned potential PET-MAD (67 atoms): 537 s on 16 vCPUs (AMD EPYC).", "a search for a step's saddles with the learned potential PET-MAD (67 atoms): 418 s on 16 vCPUs (AMD EPYC).", "rev-vdW-DF2 search for a saddle and its ends in our DFT code, with the learned potential PET-MAD choosing the steps (67 atoms): 930 s on 16 vCPUs (AMD EPYC).", "rev-vdW-DF2 relaxation of a slab in our DFT code (48 atoms): 69 s on 16 vCPUs (Intel Xeon).", "rev-vdW-DF2 single point on a slab in our DFT code, with a search for lower electronic states, 3 runs (48 to 67 atoms): 46 to 386 s each on 16 vCPUs (AMD EPYC, Intel Xeon).", "r²SCAN+rVV10 single point on a slab in our DFT code, with a search for lower electronic states, 2 runs (48 to 67 atoms): 94 to 288 s each on 16 vCPUs (AMD EPYC, Intel Xeon).", "optB88-vdW single point on a slab in our DFT code, with a search for lower electronic states, 2 runs (48 to 67 atoms): 55 to 91 s each on 16 vCPUs (Intel Xeon).", "RPBE single point on a slab in our DFT code, with a search for lower electronic states, 2 runs (48 to 67 atoms): 33 to 34 s each on 16 vCPUs (AMD EPYC).", "searches for saddles and their ends with a learned potential, and not DFT (67 atoms): 22 s on one shared H100.", "rev-vdW-DF2 force constants of an adsorbate by finite differences in our DFT code, 4 runs (67 atoms): 303 to 841 s each on 16 vCPUs (AMD EPYC, Intel Xeon)."]}